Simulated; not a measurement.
{"formula": "SrAcCoO4", "space_group": "Ama2", "property": "plasma frequency and Fermi velocity", "method": {"name": "r²SCAN+U (U = 2.3 eV on Co)", "program": "The DFT code and BoltzTraP2 26.3.1", "known_error": "In our tests on 28 metals, its plasma frequencies missed the measured ones by 13% in the median and were mostly too high, most of all in the magnets Fe and FeSn, at 1.7 and 2.6 times the measured."}, "notes": ["BoltzTraP2 interpolated the bands from 9025 irreducible k-points. The sums over the Fermi surface are at 300 K, without spin–orbit coupling. The plasma frequency is Drude's, unscreened. All electrons are taken to have one mean free path λ, which isn't calculated. Correlations that make electrons heavier are left out.", "These figures depend on the U, and this method can leave a real Mott insulator metallic.", "These are the figures of the magnetic order that is given, and can change much with that order.", "The remaining notes are on the crystal's structure and ground state.", "r²SCAN+U can choose the wrong magnetic order, or give one to a crystal that really has none.", "With a U, an order of the d orbitals can distort a crystal far more than it really does."], "caution": "The crystal's structure or ground state is in some doubt; see the notes after the results.", "structure": {"cell": {"a": 5.473, "b": 12.827, "c": 5.477}, "sites": [["Sr", "4b", 0.25, 0.1086, 0], ["Co", "4b", 0.25, 0.251, 0.4995], ["Ac", "4b", 0.25, 0.3882, 0.9959], ["O", "4b", 0.25, 0.084, 0.4959], ["O", "4b", 0.25, 0.4122, 0.5017], ["O", "8c", 0.0005, 0.2511, 0.2493]], "relaxed_in": "r²SCAN+U (U = 2.3 eV on Co)", "starting_structure": "a guess, made by putting other elements into another crystal's structure, and relaxing or resizing it with learned potentials"}, "values": {"plasma_frequency_eV": 1.79, "rms_fermi_velocity_1e5_m_per_s": 3.88, "resistivity_times_mean_free_path_1e-16_ohm_m2": 64.4, "lowest_plasma_frequency_eV": 0.65, "highest_plasma_frequency_eV": 2.18, "resistivity_times_mean_free_path_along_best_axis_1e-16_ohm_m2": 44.4, "resistivity_times_mean_free_path_along_worst_axis_1e-16_ohm_m2": 350, "spin_polarisation_of_current_percent": 100}, "ground_state": {"method": "r²SCAN+U", "program": "dft", "energy_above_hull_meV_per_atom": 5, "magnetic_order": "ferromagnetic"}, "notes_on_the_results": {"notes": ["The plasma frequency is 2.18 eV along a, 2.12 along c and 0.65 along b, with a root mean square of 1.79.", "The resistivity times λ is 44.4 × 10⁻¹⁶ Ω m² along a, 47.1 along c and 350 along b, with a harmonic mean of 64.4.", "The mean plasma frequency is 1.79 eV for the majority spin and 0.00 eV for the minority spin, which add in squares. In these sums the two spins have 0.11 and 0.00 states per eV and atom. With one relaxation time, the current's spin polarisation is 100%, in favour of the majority spin.", "The remaining notes are on the crystal's structure and ground state.", "The crystal's structure is within 0.1 Å of space group Cmcm.", "The crystal's relaxation began in space group Cmcm with 14 atoms in the primitive cell, and didn't keep that symmetry.", "The crystal lies 5 meV per atom above another structure of this formula, one built by analogy with a form of SrLaCoO₄, in space group Fmm2.", "The crystal comes out as a metal with its U, which suits insulators: a U favours moments, and an order of charges or orbitals that would open a gap can be missed."]}, "run_times": {"this_property": ["r²SCAN+U single point with band energies, 30 runs (14 atoms, 504 k-points, spin-polarised): from 95 s (bands at 320 k-points) to 8.2 min (bands at 644 k-points) on 16 vCPUs, summing to 2.6 h.", "BoltzTraP2, band interpolation and Boltzmann transport, 4 runs (14 atoms, 4 bands): from 4 s (80 irreducible k-points) to 7 s (1,283 irreducible k-points) on 4 vCPUs (AMD EPYC), summing to 19 s.", "BoltzTraP2, band interpolation and Boltzmann transport, 2 runs (14 atoms, 4 bands): 34 s (3,312 irreducible k-points) and 4.7 min (9,025 irreducible k-points) on 32 vCPUs (AMD EPYC).", "Together these used 45 vCPU-hours."]}}